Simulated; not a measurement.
{"formula": "V3Cu", "space_group": "Cmmm", "property": "phonon-limited electrical resistivity", "method": {"name": "Harmonic phonons and their coupling to the electrons by linear response in r²SCAN, without spin–orbit coupling, and then the Boltzmann equation, whose result our own script scales to the converged plasma energy", "program": "dft", "known_error": "In our tests it gave 0.35 to 1.6 times the measured resistivities of 37 compounds, and typically 0.85 times."}, "notes": ["Its metals are perfectly ordered here, and a real alloy of them may not be. The resistivity is the ordered model's. Scattering by disorder is left out, and can far outweigh the phonons', so the disordered alloy's may be many times higher.", "The mesh of phonons stands for a supercell 12 Å wide. The electrons' smearing of 0.4 eV, with which the phonons were calculated, can hide a weak charge-density wave. For the sums over the Fermi surface, the phonons and their coupling were interpolated onto a much denser mesh.", "The resistivity that is given without an axis is the inverse of the conductivity's mean over directions, the mean free path is a mean too, and the plasma energy a root mean square.", "Spin fluctuations are left out, and if they are strong here they would add to the resistivity.", "In our tests on 20 superconductors, λ in r²SCAN was typically 1.5 times the value inferred from experiment."], "caution": "Some of these results are doubtful; see the notes after them.", "structure": {"cell": {"a": 3.086, "b": 3.894, "c": 8.494}, "sites": [["V", "2a", 0, 0, 0], ["V", "4l", 0, 0.5, 0.2519], ["Cu", "2d", 0, 0, 0.5]], "relaxed_in": "r²SCAN", "starting_structure": "a calculated one from the Alexandria database"}, "values": {"resistivity_300K_microohm_cm": 26, "resistivity_by_axis_300K_microohm_cm": {"a": 22, "b": 25, "c": 32}, "resistivity_rise_300K_percent_per_K": 0.39, "resistivity_77K_microohm_cm": 2.8, "resistivity_of_8nm_wire_along_best_of_three_axes_300K_microohm_cm": 30, "current_weighted_mean_free_path_300K_nm": 3.5, "drude_lifetime_300K_fs": 6.9, "electronic_thermal_conductivity_by_wiedemann_franz_300K_W_per_m_K": 28, "plasma_energy_eV": 5.3, "plasma_energy_by_axis_eV": {"a": 5.7, "b": 5.5, "c": 4.5}, "root_mean_square_fermi_speed_1e6_m_per_s": 0.39, "states_of_both_spins_at_fermi_level_per_eV_per_atom": 0.87, "electron_phonon_coupling_lambda": 0.63, "transport_electron_phonon_coupling": 0.68, "phonon_energy_below_which_half_of_the_transport_coupling_lies_meV": 25, "phonon_energy_below_which_half_of_the_resistivity_at_77K_lies_meV": 21}, "ground_state": {"method": "r²SCAN", "program": "dft", "energy_above_hull_meV_per_atom": 8, "magnetic_order": "none"}, "notes_on_the_results": {"notes": ["In μΩ cm, the resistivity is 1207 times the transport coupling, λ_tr, over the square of the plasma energy in eV, times 0.92 for how fully 300 K excites the phonons, and times 0.93 for the rest: the current favours the states that scatter least, and the bands change within kT of the Fermi level. The rise with temperature and the value at 77 K are by Ziman's formula, which at 77 K lay 10 to 80% above the full Boltzmann equation in our tests.", "The wire is a square one along a, the best of three directions at right angles, whose walls scatter every electron diffusely. Wires in other directions may differ: in our two tests on cubic metals, they gave up to 7% more in NiAl, and about twice as much in ReO₃.", "The mean free path isn't scaled to the converged plasma energy, and its convergence with the mesh for the Fermi surface wasn't checked. With an eighth of the points on the mesh for the Fermi surface, the resistivity comes out within 1%, and the wire's differs by under 1%. The full mesh's density of states is within 3% of the converged one. The phonons' own mesh wasn't refined. At q = (0, 0, 0.5), q = (0, 1, 0.5) and q = (0.5, 0.5, 0.5) in the reciprocal axes of the cell that is given, where a distortion would double the primitive cell, the phonons are merely interpolated, so an instability there could be missed.", "The remaining notes are on the crystal's structure and ground state.", "Learned potentials relaxed some other structures of this formula and put them higher, and DFT didn't calculate them, so one may still be lower."]}, "run_times": {"this_property": ["r²SCAN single point (4 atoms, 200 k-points): 3 s on 4 vCPUs (AMD EPYC).", "r²SCAN relaxation (4 atoms, 800 k-points, 6 steps): 7 s on 4 vCPUs (AMD EPYC).", "r²SCAN relaxation (4 atoms, 4,232 k-points, 5 steps): 19 s on 16 vCPUs (Intel Xeon).", "r²SCAN DFPT electron–phonon coupling with its ground state, Boltzmann resistivity and Eliashberg equations (4 atoms, 864 k-points, 32-point q-mesh, 16,384-point fine k- and q-mesh): 19 min on 60 vCPUs (Intel Xeon).", "Together these used 19 vCPU-hours."]}}